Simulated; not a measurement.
{"material": "amorphous Al₇₄Si₁₉P₇ oxide", "family": "silicate glasses and oxynitrides", "design": {"base": "Al", "second": "P", "second_percent": 7, "third": "Si", "third_percent": 19, "fourth": null, "fourth_percent": 0, "nitrogen": 0}, "nominal_atomic_percent": {"Al": 27.77, "O": 62.48, "P": 2.63, "Si": 7.13}, "method": "One cell of this glass, which learned potentials quenched from the melt and DFT then relaxed. One cell's values scatter about the glass's. Springs kept the hot anions from pairing. So fast a quench leaves more disorder than a real glass has, and the composition may really crystallise or unmix. VASP then calculated the cells in r²SCAN+rVV10 at one k-point, without spin. A cell counts as relaxed if no force is over 0.15 eV/Å. A learned potential proposes how the ions follow a strain or a field, and directions in which it slides are pinned. That can leave one cell's modulus a fifth too high. The moduli are Voigt's averages, an upper bound. Neighbours are counted within 1.32 times the cation's usual distance to its three nearest anions, and their means are over the cations. The mean bond length averages each kind of bond's median. The formation energy is from the elements' crystals and molecules, whose runs had their own cutoff and k-meshes, with no correction. The electrons' responses are plain r²SCAN's. The spectrum is of independent electrons on a finer mesh, with the empty bands raised by HSE06's shift. Tauc's line is fitted where α is 30,000 to 200,000 per cm, and no gap is given where it ends well below the cells' lowest transitions. The index is at 633 nm, from ε∞ in a finite field, with that spectrum's dispersion.", "check_against_measurements": {"summary": "Against measurements on dense films and bulk glasses of oxides and oxynitrides, this method's mean error, and its root-mean-square error in a change, were: density 1% low and 5% (45 cases); Young's modulus 18% low and 21% (29 cases); index 1% high and 3% (34 cases); dielectric constant κ 3% low and 37% (76 cases); Tauc gap 13% low and 23% (31 cases, and 1 with no value). Over amorphous materials of all sorts, they were 1% high and 2% for 50 bond lengths, and 1% high and 13% for 53 coordination numbers. No formation energy or thermal conductivity was compared.", "properties": {"density": {"bar": "met", "least_change_taken_as_resolved": "12%"}, "Young's modulus": {"bar": "missed, with an error in a change of 21% (23% among films), against a bar of 11% and 64% for predicting no change", "least_change_taken_as_resolved": "26%"}, "refractive index": {"bar": "missed, with an error in a change of 4.1% among films, against a bar of 3.5% and 19% for predicting no change", "least_change_taken_as_resolved": "7%"}, "dielectric constant κ": {"bar": "missed, with an error in a change of 37% (45% among films), against a bar of 15% and 90% for predicting no change", "least_change_taken_as_resolved": "57%"}, "Tauc gap": {"bar": "missed, with an error in a change of 23%, against a bar of 9% and 39% for predicting no change", "least_change_taken_as_resolved": "26%"}, "mean bond length": {"bar": "missed, with an error in a change of 2.7% among films, against a bar of 2% and 22% for predicting no change", "least_change_taken_as_resolved": "4%"}, "mean coordination number": {"bar": "missed, with an error in a change of 13% (15% among films), against a bar of 10% and 69% for predicting no change", "least_change_taken_as_resolved": "17%"}}}, "atoms_in_the_cell": {"Al": 27, "O": 62, "P": 3, "Si": 7}, "density_g_per_cm3": 3.11, "youngs_modulus_gpa": 138.041, "mean_coordination": 4.541, "mean_bond_length_angstrom": 1.764, "formation_energy_ev_per_atom": -3.082, "bulk_modulus_gpa": 99.641, "shear_modulus_gpa": 54.385, "failures": [], "structure_from_the_learned_potential": {"cubic_cell_side_angstrom": 10.231, "positions_angstrom": {"Al": [[1.923, 2.201, 0.666], [5.033, 7.956, 6.025], [4.972, 2.438, 0.829], [5.395, 0.319, 6.348], [10.121, 9.323, 6.109], [4.555, 5.493, 6.738], [4.18, 2.709, 5.68], [4.589, 7.397, 0.347], [5.172, 9.513, 1.748], [10.111, 0.507, 3.625], [9.625, 5.574, 1.122], [3.137, 3.721, 3.188], [7.445, 9.235, 4.1], [0.512, 3.665, 3.272], [3.149, 2.852, 8.351], [7.724, 3.954, 1.986], [5.986, 4.994, 3.956], [0.82, 9.549, 1.369], [7.778, 0.547, 1.5], [7.403, 6.682, 7.714], [1.37, 0.046, 9.12], [5.864, 1.761, 3.37], [2.494, 0.464, 6.848], [10.004, 2.073, 5.853], [1.283, 6.323, 4.855], [6.109, 9.429, 8.826], [1.951, 7.537, 7.313]], "O": [[4.162, 5.23, 2.9], [2.42, 7.144, 3.811], [0.859, 0.65, 5.961], [1.585, 0.01, 3.231], [6.774, 8.596, 2.183], [3.493, 2.536, 10.088], [2.14, 9.26, 7.896], [6.17, 6.781, 0.315], [8.22, 2.282, 1.257], [3.506, 6.953, 6.644], [0.948, 7.956, 5.898], [0.22, 3.543, 6.651], [6.679, 3.377, 3.272], [4.826, 4.36, 5.337], [8.689, 4.404, 0.204], [7.257, 0.595, 3.254], [6.423, 3.061, 7.611], [3.348, 9.976, 5.418], [3.224, 6.53, 10.009], [7.204, 5.264, 8.606], [9.152, 9.712, 4.694], [1.067, 5.649, 0.708], [10.201, 9.412, 9.887], [8.734, 7.062, 1.153], [8.534, 2.205, 8.815], [8.365, 1.83, 6.224], [9.417, 4.465, 2.5], [9.371, 9.7, 7.632], [7.926, 7.526, 4.174], [2.984, 2.098, 4.404], [1.608, 8.007, 1.011], [1.362, 5.707, 6.624], [9.539, 10.227, 2.033], [4.255, 7.821, 2.042], [1.746, 4.597, 4.126], [9.825, 6.002, 4.507], [7.462, 5.242, 5.013], [8.65, 6.878, 6.501], [4.034, 1.586, 7.129], [0.349, 2.463, 0.058], [4.54, 4.469, 8.24], [2.746, 3.593, 6.572], [5.05, 6.947, 4.433], [6.048, 3.567, 0.059], [5.884, 0.949, 1.255], [1.804, 3.087, 2.155], [7.719, 10.081, 10.029], [1.768, 4.167, 8.607], [1.129, 7.084, 8.878], [4.964, 9.127, 7.456], [5.501, 1.655, 5.115], [4.967, 9.099, 10.191], [6.936, 5.652, 2.422], [6.134, 9.252, 5.295], [4.29, 0.122, 3.037], [4.449, 2.696, 2.468], [6.642, 0.58, 7.736], [5.907, 6.642, 6.858], [1.864, 1.488, 8.246], [10.092, 2.224, 4.077], [1.954, 0.418, 0.553], [7.573, 8.198, 8.638]], "P": [[8.452, 6.395, 5.037], [1.738, 6.838, 0.023], [1.451, 4.276, 7.134]], "Si": [[9.067, 2.842, 10.179], [8.784, 9.294, 9.064], [6.097, 4.155, 8.776], [3.883, 6.813, 3.306], [7.162, 7.052, 1.56], [7.554, 1.93, 7.57], [3.018, 0.459, 3.974]]}}, "structure_relaxed_by_dft": {"cubic_cell_side_angstrom": 10.238, "positions_angstrom": {"Al": [[1.913, 2.207, 0.663], [5.04, 7.966, 6.035], [4.971, 2.428, 0.824], [5.394, 0.319, 6.351], [10.129, 9.33, 6.11], [4.556, 5.5, 6.735], [4.187, 2.715, 5.692], [4.599, 7.399, 0.353], [5.176, 9.522, 1.752], [10.115, 0.503, 3.619], [9.636, 5.578, 1.138], [3.151, 3.72, 3.19], [7.448, 9.243, 4.099], [0.528, 3.659, 3.285], [3.148, 2.856, 8.361], [7.751, 3.958, 2.016], [5.989, 5.003, 3.957], [0.809, 9.549, 1.36], [7.777, 0.547, 1.498], [7.406, 6.685, 7.721], [1.37, 0.044, 9.125], [5.878, 1.774, 3.383], [2.498, 0.463, 6.857], [10.017, 2.07, 5.86], [1.281, 6.326, 4.86], [6.11, 9.44, 8.837], [1.951, 7.54, 7.318]], "O": [[4.174, 5.229, 2.909], [2.414, 7.143, 3.808], [0.865, 0.649, 5.972], [1.583, 0.019, 3.237], [6.781, 8.603, 2.187], [3.486, 2.534, 10.097], [2.14, 9.264, 7.902], [6.181, 6.779, 0.317], [8.223, 2.283, 1.265], [3.509, 6.961, 6.657], [0.946, 7.961, 5.905], [0.236, 3.541, 6.645], [6.69, 3.384, 3.287], [4.833, 4.363, 5.339], [8.677, 4.416, 0.23], [7.254, 0.594, 3.253], [6.419, 3.07, 7.587], [3.356, 9.99, 5.425], [3.228, 6.532, 10.031], [7.225, 5.255, 8.602], [9.159, 9.719, 4.692], [1.067, 5.657, 0.709], [10.207, 9.412, 9.886], [8.754, 7.073, 1.165], [8.524, 2.221, 8.825], [8.376, 1.832, 6.228], [9.442, 4.462, 2.513], [9.373, 9.709, 7.629], [7.935, 7.537, 4.17], [2.996, 2.106, 4.406], [1.611, 8.015, 1.007], [1.363, 5.709, 6.628], [9.539, 10.232, 2.029], [4.269, 7.82, 2.049], [1.756, 4.6, 4.133], [9.827, 6.014, 4.513], [7.465, 5.257, 5.012], [8.643, 6.892, 6.499], [4.032, 1.587, 7.138], [0.34, 2.477, 0.057], [4.542, 4.478, 8.236], [2.756, 3.6, 6.58], [5.051, 6.948, 4.448], [6.044, 3.54, 0.028], [5.888, 0.944, 1.245], [1.813, 3.083, 2.162], [7.721, 10.087, 10.036], [1.766, 4.171, 8.607], [1.141, 7.081, 8.885], [4.97, 9.136, 7.46], [5.499, 1.653, 5.122], [4.973, 9.099, 10.202], [6.95, 5.656, 2.427], [6.138, 9.26, 5.298], [4.284, 0.116, 3.03], [4.465, 2.694, 2.469], [6.64, 0.589, 7.749], [5.908, 6.646, 6.87], [1.863, 1.489, 8.255], [10.109, 2.218, 4.081], [1.934, 0.424, 0.551], [7.576, 8.206, 8.638]], "P": [[8.455, 6.407, 5.036], [1.743, 6.842, 0.025], [1.459, 4.28, 7.133]], "Si": [[9.061, 2.854, 10.191], [8.786, 9.303, 9.064], [6.1, 4.156, 8.767], [3.886, 6.816, 3.314], [7.176, 7.059, 1.564], [7.554, 1.938, 7.57], [3.021, 0.465, 3.976]]}}, "run_times": ["melt and quench on the learned potential PET-MAD-S 1.6 (with VASP's single points, to correct its pressure), 6 runs (98 to 99 atoms): 6,589 to 9,668 s each on 4 vCPUs (AMD EPYC).", "r²SCAN+rVV10 relaxation in VASP, 6 runs (98 to 99 atoms): 128 to 440 s each on 16 vCPUs (AMD EPYC, Intel Xeon).", "r²SCAN response to a field in VASP, 4 runs (98 to 99 atoms): 348 to 1,127 s each on 16 vCPUs (AMD EPYC).", "r²SCAN+rVV10 force constants in VASP, 4 runs (98 to 99 atoms): 327 to 666 s each on 16 vCPUs (AMD EPYC, Intel Xeon).", "r²SCAN+rVV10 elastic constants in VASP, 6 runs (98 to 99 atoms): 443 to 924 s each on 16 vCPUs (AMD EPYC, Intel Xeon).", "HSE06 levels in VASP, 4 runs (98 to 99 atoms): 74 to 84 s each on 16 vCPUs (AMD EPYC, Intel Xeon).", "r²SCAN optical spectrum in VASP, 4 runs (98 to 99 atoms): 362 to 617 s each on 16 vCPUs (AMD EPYC, Intel Xeon)."]}